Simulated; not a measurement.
{"formula": "SrNbO2N", "space_group": "Ima2", "property": "refractive index and optical absorption", "method": {"name": "r²SCAN by independent particles, moved to HSE06's gap, without excitons, local fields, phonons or spin–orbit coupling", "program": "dft", "known_error": "In our tests on 54 crystals with direct gaps over 1.2 eV, it missed the refractive index measured below the gap by 3% on average, while Abbe numbers were about a quarter too high, and absorption near the edge was often only half the measured."}, "notes": ["The onsets share the error of HSE06's gap. In our tests on 25 oxides of early transition metals to which it gave 2 to 4 eV, HSE06 missed the measured gap, mostly an edge of absorption, by 0.4 eV on average, and was usually too wide.", "The remaining notes are on the crystal's structure and ground state.", "The gap in r²SCAN is typically 20 to 30% too narrow, by our tests."], "structure": {"cell": {"a": 7.995, "b": 5.768, "c": 5.832}, "sites": [["Sr", "4a", 0, 0, 0], ["Nb", "4b", 0.25, 0.0134, 0.5003], ["O", "4a", 0, 0, 0.4517], ["O", "4b", 0.25, 0.7204, 0.6688], ["N", "4b", 0.25, 0.2218, 0.7397]], "relaxed_in": "r²SCAN", "starting_structure": "a calculated one from the Open Quantum Materials Database"}, "values": {"refractive_index_at_long_wavelengths": 2.38, "electronic_permittivity": 5.68, "refractive_index_at_589_nm": 2.51, "refractive_index_at_589_nm_by_polarisation": {"along a": 2.33, "along b": 2.56, "along c": 2.64}, "birefringence_at_long_wavelengths": 0.228, "birefringence_at_589_nm": 0.306, "abbe_number": null, "onset_of_direct_absorption_at_1_per_μm_eV": 3.05, "onset_above_band_gap_eV": 0.43, "onset_of_direct_absorption_at_10_per_μm_eV": 3.5, "direct_absorption_at_589_nm_per_μm": 0, "efficiency_of_an_ideal_solar_cell_0.5_μm_thick_by_direct_absorption_percent": 3.6}, "ground_state": {"method": "r²SCAN", "program": "dft", "energy_above_hull_meV_per_atom": 0, "magnetic_order": "none"}, "notes_on_the_results": {"notes": ["Every transition is moved up by 0.73 eV, which makes the least direct gap 2.63 eV, as in HSE06. That is also its band gap, to within 0.02 eV.", "The transition across r²SCAN's least direct gap, at Γ, is forbidden or nearly so: its Kane energy 2|p|²/m is under 0.01 eV. The first transition at that point whose mean Kane energy is 1 eV or more lies 0.98 eV higher.", "Direct absorption that is under 1 per μm, but can still matter in a thick piece, begins at the least direct gap of 2.63 eV.", "Some polarisation reaches 1 per μm at 3.02 eV, and at 3.19 eV all of them do, a spread of 0.17 eV. By axis, it is first reached at 3.16 eV along a, 3.19 eV along b and 3.02 eV along c.", "Up to 10 eV, the mean ε₂, smoothed, has peaks of 4.1 at 3.8 eV, 6.1 at 5.1 eV, 8.2 at 6.2 eV and 5.6 at 8.1 eV.", "The mean index rises by 0.1179 from 656 to 486 nm, for an Abbe number of 12.8, which doesn't count, since the crystal absorbs at or near those wavelengths.", "Sunlight (AM1.5G) offers 4.8 mA/cm² above the band gap of 2.62 eV, of which a film 500 nm thick on a mirror, with no reflection at its front, absorbs 1.7. With only the radiative loss of a perfect absorber with that gap, a film's efficiency would be 3.6%."]}, "run_times": {"this_property": ["HSE06 single point with band energies (10 atoms, 4×4×4 k-mesh, bands at 1 k-point): 18 s on 16 vCPUs (AMD EPYC).", "r²SCAN single point with independent-particle optics, 2 runs (10 atoms, 5×5×5 k-mesh): 16 s (1 k-point for the optics, 35 empty bands) and 1.9 min (50 empty bands) on 4 vCPUs (AMD EPYC).", "Together these used 14 vCPU-minutes."]}}